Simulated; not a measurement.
{"formula": "W10O29", "space_group": "P2/m", "property": "relaxed structure and ground state", "method": {"name": "rev-vdW-DF2", "program": "VASP 6.6.1", "in_general": "The crystal is relaxed with density functional theory in VASP, a plane-wave PAW code, using rev-vdW-DF2, a nonlocal van der Waals functional, with spin. DFT starts from a learned potential's guess (PET-MAD or PET-OMat) where that lies near the starting structure, and from the starting structure too where the guess goes far. A few collinear magnetic orders are tried wherever a moment survives, and the relaxation keeps the starting symmetry unless such an order lowers it. All this is at 0 K, for perfectly ordered crystals, without zero-point energy, spin–orbit coupling or a Hubbard U. VASP gives the energies, forces and stresses, and our own optimiser moves the atoms and the cell, with the stress corrected for the finite cutoff."}, "caution": "Some of these results are doubtful; see the notes after them.", "structure": {"cell": {"a": 12.12, "b": 3.798, "c": 23.774, "beta": 94.43}, "sites": [["W", "2m", 0.0171, 0, 0.8233], ["W", "2m", 0.1138, 0, 0.3294], ["W", "2m", 0.1445, 0, 0.9738], ["W", "2m", 0.1761, 0, 0.6191], ["W", "2m", 0.2342, 0, 0.486], ["W", "2m", 0.2718, 0, 0.1238], ["W", "2m", 0.308, 0, 0.7729], ["W", "2m", 0.4001, 0, 0.2759], ["W", "2m", 0.4361, 0, 0.9249], ["W", "2m", 0.4742, 0, 0.5679], ["O", "1a", 0, 0, 0], ["O", "1d", 0.5, 0, 0], ["O", "2m", 0.035, 0, 0.6389], ["O", "2m", 0.0517, 0, 0.2587], ["O", "2m", 0.0828, 0, 0.8956], ["O", "2m", 0.1227, 0, 0.532], ["O", "2m", 0.126, 0, 0.1533], ["O", "2m", 0.1615, 0, 0.7909], ["O", "2m", 0.1711, 0, 0.4161], ["O", "2m", 0.2091, 0, 0.0506], ["O", "2m", 0.2511, 0, 0.6868], ["O", "2m", 0.2594, 0, 0.3123], ["O", "2m", 0.2913, 0, 0.9486], ["O", "2m", 0.3194, 0, 0.574], ["O", "2m", 0.3341, 0, 0.206], ["O", "2m", 0.3693, 0, 0.8449], ["O", "2m", 0.4011, 0, 0.4793], ["O", "2m", 0.4179, 0, 0.1029], ["O", "2m", 0.4551, 0, 0.7432], ["O", "2m", 0.4676, 0, 0.3619], ["O", "2n", 0.0176, 0.5, 0.8181], ["O", "2n", 0.1134, 0.5, 0.3381], ["O", "2n", 0.1447, 0.5, 0.9732], ["O", "2n", 0.1793, 0.5, 0.6107], ["O", "2n", 0.2523, 0.5, 0.4888], ["O", "2n", 0.2717, 0.5, 0.1282], ["O", "2n", 0.3075, 0.5, 0.766], ["O", "2n", 0.402, 0.5, 0.2842], ["O", "2n", 0.4366, 0.5, 0.9224], ["O", "2n", 0.4729, 0.5, 0.5619]], "relaxed_in": "rev-vdW-DF2", "starting_structure": "a measured one from the Crystallography Open Database", "before_relaxation": {"space_group": "P2/m", "cell": {"a": 12.1, "b": 3.78, "c": 23.4, "beta": 95}, "sites": [["W", "2m", 0.019, 0, 0.822], ["W", "2m", 0.11, 0, 0.331], ["W", "2m", 0.147, 0, 0.974], ["W", "2m", 0.178, 0, 0.618], ["W", "2m", 0.24, 0, 0.483], ["W", "2m", 0.273, 0, 0.128], ["W", "2m", 0.308, 0, 0.771], ["W", "2m", 0.403, 0, 0.28], ["W", "2m", 0.437, 0, 0.923], ["W", "2m", 0.47, 0, 0.568], ["O", "1a", 0, 0, 0], ["O", "1d", 0.5, 0, 0], ["O", "2m", 0.034, 0, 0.643], ["O", "2m", 0.046, 0, 0.255], ["O", "2m", 0.083, 0, 0.898], ["O", "2m", 0.105, 0, 0.525], ["O", "2m", 0.127, 0, 0.153], ["O", "2m", 0.163, 0, 0.796], ["O", "2m", 0.175, 0, 0.407], ["O", "2m", 0.21, 0, 0.051], ["O", "2m", 0.243, 0, 0.694], ["O", "2m", 0.257, 0, 0.306], ["O", "2m", 0.292, 0, 0.948], ["O", "2m", 0.313, 0, 0.578], ["O", "2m", 0.338, 0, 0.204], ["O", "2m", 0.372, 0, 0.847], ["O", "2m", 0.4, 0, 0.474], ["O", "2m", 0.418, 0, 0.103], ["O", "2m", 0.452, 0, 0.745], ["O", "2m", 0.467, 0, 0.356], ["O", "2n", 0.019, 0.5, 0.822], ["O", "2n", 0.11, 0.5, 0.331], ["O", "2n", 0.147, 0.5, 0.974], ["O", "2n", 0.178, 0.5, 0.618], ["O", "2n", 0.24, 0.5, 0.483], ["O", "2n", 0.273, 0.5, 0.128], ["O", "2n", 0.308, 0.5, 0.771], ["O", "2n", 0.403, 0.5, 0.28], ["O", "2n", 0.437, 0.5, 0.923], ["O", "2n", 0.47, 0.5, 0.568]]}}, "values": {"volume_Å3_per_atom": 13.99, "density_g_per_cm3": 7.01, "formation_energy_eV_per_atom": -2.272, "band_gap_eV": 0.0, "magnetic_order": "none"}, "measured": ["Measured at an unlisted temperature: a = 12.100 Å, b = 3.780 Å, c = 23.400 Å and β = 95.00° (Arkiv foer Kemi 1, 513, 1949; COD 1538317). The relaxed volume is 2.3% larger. In the measured cell, the relaxed fractional coordinates put every atom within 0.26 Å of its measured place. One W atom's nearest neighbours in the measured crystal include O at 1.88 Å, and in the relaxed one those two lie 2.14 Å apart."], "notes_on_the_results": {"notes": ["Relaxed W₁₀O₂₉: space group P2/m, 78 atoms in the primitive cell, 13.99 Å³ per atom, 7.01 g/cm³", "Neighbours: W1, W2, W3, W4, W6, W7, W8 and W9 have 6 O at 1.79 to 2.14 Å [WO₆ octahedron, uneven bonds, angles 73 to 101°]. W5 has 6 O at 1.78 to 2.26 Å [WO₆ octahedron, uneven bonds, angles 72 to 107°]. W10 has 6 O (5 at 1.76 to 1.95 and 1 at 2.22 Å) [WO₆ octahedron, uneven bonds, angles 74 to 106°]. O1, O2, O3, O5, O7, O8, O10, O12, O13, O16, O18, O19, O21, O22, O23, O24, O25, O26, O27, O28, O29 and O30 have 2 W at 1.81 to 2.01 Å (167 to 180° apart). O4, O9, O11, O15 and O20 have 2 W (1 at 1.76 to 1.79 and 1 at 2.04 to 2.14 Å) (169 to 179° apart). O6 has 2 W at 1.80 and 2.12 Å (114° apart). O14 and O17 have 3 W at 1.89 to 2.26 Å. The shortest W–W distance is 3.30 Å.", "This relaxation began from a learned potential's guess, far from the starting structure, from which the calculation couldn't be completed.", "Formation energy: −2.272 eV per atom, from bcc W (space group Im-3m) and O₂ molecules.", "Magnetism: no moments. No lower state came from starting with parallel or opposed spins. A doubled cell would be over our limit of 80 atoms, and so spins that are one cell apart couldn't be opposed, as in W–W pairs at 3.80 Å. Moments that survive only when those are opposed would have been missed.", "Band gap (rev-vdW-DF2): none, so it is a metal. Its Fermi level lies about 0.6 eV above a gap of about 0.8 eV, with 4 electrons between them for every 78 atoms. The density of states at the Fermi level, averaged over about 0.1 eV, is 0.11 per eV per atom."]}, "run_times": {"this_calculation": ["The learned potential PET-MAD, first guess at the structure, which DFT may not use (78 atoms): 38 s on 4 vCPUs (AMD EPYC).", "VASP, rev-vdW-DF2 single point, 11 runs (78 atoms): from 16 min (21 k-points, light settings) to 64 min (21 k-points, spin-polarised, light settings) on 32 vCPUs, summing to 5.8 h.", "The learned potential PET-OMat, finite-difference Hessian to precondition DFT's relaxation, 2 runs (78 atoms): 31 to 41 s each on 4 vCPUs (Intel Xeon).", "VASP, rev-vdW-DF2 relaxation (78 atoms, 20 k-points, 20 steps): 9.0 h on 32 vCPUs (Intel Xeon).", "VASP, rev-vdW-DF2 relaxation, unfinished (78 atoms, 10 k-points): 10 h on 32 vCPUs (Intel Xeon).", "VASP, rev-vdW-DF2 single point with band energies (78 atoms, 48 k-points, bands at 55 k-points): 4.4 h on 32 vCPUs (Intel Xeon).", "Together these used 934 vCPU-hours."]}}